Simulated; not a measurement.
{"material": "Al0.75Sc0.25N with Mg on 2.08% of the cation sites and Si on 2.08% of the cation sites, stress-free", "series": ["Al0.75Sc0.25N with 1 Mg on cation sites and 1 X on cation sites, in a cell of 48 formula units, stress-free: the element X changes", "Al0.75Sc0.25N with 1 X on cation sites and 1 Si on cation sites, in a cell of 48 formula units, stress-free: the element X changes", "Al0.75Sc0.25N with n Mg on cation sites and n Si on cation sites, in a cell of 48 formula units, stress-free: the number n changes"], "method": "Plane-wave PAW DFT in our DFT code, with static nuclei, in a neutral periodic cell of 48 formula units, Al34Sc12SiMgN48. Structures were searched with the learned potential PET-MAD, which also proposed the steps, and relaxed on r²SCAN+rVV10's forces at the k-point (¼, ¼, ¼). Values in r²SCAN, PBEsol and LDA are each relaxed again in that functional, on its own lattice, and HSE06's are single points on the r²SCAN+rVV10 structures. Energies, gaps and charges are taken on four k-points that include Γ, after a search for lower electronic states, which also tries spin in the main method, and in the others if the gap is narrow. A gap is between the last filled and the first empty level there, a defect's included. The smooth cutoff is centred at 570 eV, or 510 eV in HSE06. The cell's size and c/a are free, and it keeps its hexagonal shape. The cations are in one fixed quasi-random arrangement. Coordinations are Hoppe's effective ones, with their weighted bond lengths. The dopants' and vacancies' sites aren't searched again in the reversed state, so it can differ in energy. Uniform reversal is a climbing elastic band on which the columns of atoms along c are held in step. The atoms are otherwise free. A barrier is its top over the starting state. That top wasn't tested for a second unstable direction, so a lower way may lie beside it. The polarisation is half the charge that a reversal moves along c, by Berry phases. Those phases, and the images' and the reversed state's energies, are at (¼, ¼, ¼). The steepest slope is the field along c at which the band's own path would run downhill throughout. Nothing is relaxed in a field, so it only estimates the intrinsic coercive field. Real films switch by nuclei and moving walls, at lower fields. The free path holds no atoms, and its barrier depends on the cell's size. It was searched with PET-MAD, on which its way between the saddles rests. The other methods have only the saddle that is highest in the main one.", "known_errors": ["The checks against measurements give mean differences, for r²SCAN+rVV10 unless another method is named. Our marks were set beforehand. A value's is in brackets, and changes between compositions or stresses have to be within 50% of their size, with 80% going the right way.", "The polarisation, against the remanent one of AlScN, AlBN, AlYN, AlGdN, GaScN and ZnMgO films: 7% off on 15 values (mark 10%); the changes are 37% off; 6 of 6 go the right way. This met our marks.", "The steepest slope of a uniform reversal's energy against its polarisation, in stress-free cells, against alloy films' coercive fields: 4.0 times as large on 9 values (mark 50%). This missed our marks. In clamped AlScN it's 6 times. Films switch by nuclei and moving walls.", "That slope's relative changes, against those of coercive fields: the changes are 39% off; 12 of 14 go the right way. This met our marks.", "Barriers have no measured values. Other dopants weren't checked, nor the effects of vacancies.", "VASP's r²SCAN+rVV10 differs by 1% on 6 barriers (of 228 meV per formula unit on average).", "In undoped crystals, on 24 barriers (of 409 meV per formula unit on average), the differences from the RPA are 3% for r²SCAN+rVV10, 4% for r²SCAN, 8% for PBEsol, 4% for LDA and 2% for HSE06.", "The free path is searched twice, the second time harder, and the lower sound one is kept. ", "Our DFT code warns that the Berry phases' mesh is coarse, but 2×2×4 k-points changed 7 polarisations by 0.2% at most.", "Another quasi-random arrangement of the dopants changed 12 uniform barriers by 4% on average, and 19 meV per formula unit at most."], "starting_state": {"r²SCAN+rVV10": {"a_A": 3.219, "c_A": 5.008, "c_over_a": 1.556, "mean_u": 0.3903, "least_and_most_buckling_of_a_column_A": [0.34, 0.63], "volume_per_cation_site_A3": 22.47, "by_element": {"Al": {"coordination": 4.0, "bond_A": 1.901, "bader_charge_e": 2.5}, "Sc": {"coordination": 4.0, "bond_A": 2.072, "bader_charge_e": 1.88}, "Mg": {"coordination": 4.0, "bond_A": 2.054, "bader_charge_e": 1.69}, "Si": {"coordination": 4.0, "bond_A": 1.79, "bader_charge_e": 3.13}, "N": {"coordination": 3.8, "bond_A": 1.927, "bader_charge_e": -2.34}}}, "gap_eV": {"r²SCAN+rVV10": 3.89, "HSE06": 4.77}}, "uniform_reversal": {"by the layered hexagonal structure": {"motion": "Each buckled layer flattens, and buckles the other way.", "barrier_meV_per_formula_unit": {"r²SCAN+rVV10": 121.6, "r²SCAN": 131.0, "PBEsol": 89.2, "LDA": 83.4, "HSE06": 119.9}, "polarisation_uC_per_cm2": {"r²SCAN+rVV10": 117.6, "r²SCAN": 117.9, "PBEsol": 116.4, "LDA": 117.4}, "steepest_slope_as_a_field_there_and_back_MV_per_cm": {"r²SCAN+rVV10": [17.5, 16.7], "r²SCAN": [18.7, 17.9], "PBEsol": [13.7, 13.0], "LDA": [13.3, 12.6]}, "reversed_state's_energy_meV_per_formula_unit": {"r²SCAN+rVV10": 8.1, "r²SCAN": 8.0, "PBEsol": 7.1, "LDA": 7.5}, "r²SCAN+rVV10": {"anions'_mean_travel_against_the_cations_A": 1.099, "effective_charge_of_an_anion_over_that_travel_e": -3.0, "images": {"charge_switched_uC_per_cm2": [0.0, 7.7, 17.8, 32.8, 54.2, 82.7, 121.0, 154.2, 182.2, 202.6, 217.3, 227.5, 235.3], "energy_meV_per_formula_unit": [0.0, 8.9, 32.0, 67.9, 103.7, 119.0, 113.7, 121.2, 106.0, 72.4, 38.9, 16.6, 8.1], "largest_force_left_eV_per_A": 0.06}}, "top": {"r²SCAN+rVV10": {"a_A": 3.368, "c_A": 4.359, "c_over_a": 1.294, "mean_u": 0.5312, "least_and_most_buckling_of_a_column_A": [-0.16, -0.09], "volume_per_cation_site_A3": 21.41, "by_element": {"Al": {"coordination": 4.2, "bond_A": 1.943, "bader_charge_e": 2.51}, "Sc": {"coordination": 4.7, "bond_A": 2.1, "bader_charge_e": 1.88}, "Mg": {"coordination": 4.4, "bond_A": 2.059, "bader_charge_e": 1.7}, "Si": {"coordination": 3.9, "bond_A": 1.806, "bader_charge_e": 3.13}, "N": {"coordination": 4.2, "bond_A": 1.971, "bader_charge_e": -2.35}}}, "gap_eV": {"r²SCAN+rVV10": 2.37, "HSE06": 3.22}}}}, "lowest_free_path_found": {"search": "PET-MAD relaxed 10 paths, towards 1 reversed state. The one that was kept, by its r²SCAN+rVV10 top, began as the route by the layered hexagonal structure, taken by single columns. It has 19 high summits in PET-MAD, of which r²SCAN+rVV10 refined 1.", "barrier_meV_per_formula_unit": {"r²SCAN+rVV10": 75.4, "r²SCAN": 72.6, "PBEsol": 71.5, "LDA": 74.0, "HSE06": 71.7}, "r²SCAN+rVV10": {"barrier_eV_per_cell": 3.62, "barrier_over_the_lowest_uniform_one": 0.62, "columns_at_the_top": {"under a fifth of the way": 9, "on their way": 1, "over four fifths of the way": 14}}, "top": {"r²SCAN+rVV10": {"a_A": 3.238, "c_A": 5.018, "c_over_a": 1.55, "mean_u": 0.5206, "least_and_most_buckling_of_a_column_A": [-0.63, 0.62], "volume_per_cation_site_A3": 22.78, "by_element": {"Al": {"coordination": 3.9, "bond_A": 1.896, "bader_charge_e": 2.5}, "Sc": {"coordination": 4.0, "bond_A": 2.071, "bader_charge_e": 1.89}, "Mg": {"coordination": 3.9, "bond_A": 2.042, "bader_charge_e": 1.69}, "Si": {"coordination": 4.0, "bond_A": 1.78, "bader_charge_e": 3.15}, "N": {"coordination": 3.7, "bond_A": 1.924, "bader_charge_e": -2.34}}}, "gap_eV": {"r²SCAN+rVV10": 3.36, "HSE06": 4.23}}}, "changes": {"from": "AlN with Sc on 25% of the cation sites, stress-free", "the barrier to uniform reversal by the layered hexagonal structure, in meV per formula unit": {"r²SCAN+rVV10": 4.2, "r²SCAN": 4.2, "PBEsol": 3.8, "LDA": 3.6, "HSE06": 4.6, "methods_agree_on_the_sign": "yes"}, "the barrier on the lowest free path found, in meV per formula unit": {"r²SCAN+rVV10": 0.2, "r²SCAN": -0.6, "PBEsol": 0.1, "LDA": 0.6, "HSE06": -0.6, "methods_agree_on_the_sign": "too close to tell"}, "the polarisation that reverses by the layered hexagonal structure, in μC/cm²": {"r²SCAN+rVV10": 0.7, "r²SCAN": 0.6, "PBEsol": 0.8, "LDA": 0.8, "methods_agree_on_the_sign": "yes"}}, "r²SCAN+rVV10_structure_at_the_top_by_the_layered_hexagonal_structure": {"cell_A": [[10.104, 0.0, 0.0], [0.0, 11.668, 0.0], [0.0, 0.0, 8.717]], "fractional_positions": {"Al": "0.9954 0.0046 0.9619; 0.1571 0.2520 0.9658; 0.9984 0.1640 0.2134; 0.1649 0.4107 0.2076; 0.9956 0.0029 0.4661; 0.1575 0.2509 0.4620; 0.9965 0.1686 0.7149; 0.1533 0.4135 0.7197; 0.9951 0.4974 0.9706; 0.1595 0.9223 0.2169; 0.0008 0.5007 0.4565; 0.1579 0.7527 0.4583; 0.9929 0.6647 0.7135; 0.1569 0.9174 0.7108; 0.3284 0.1706 0.2141; 0.4993 0.4147 0.2122; 0.5051 0.2494 0.4596; 0.3303 0.4972 0.9608; 0.5068 0.7447 0.9555; 0.5034 0.9187 0.2160; 0.5059 0.7521 0.4725; 0.5080 0.9157 0.7126; 0.8368 0.2528 0.9615; 0.6722 0.1632 0.2207; 0.6723 0.9987 0.4627; 0.8351 0.2457 0.4679; 0.6718 0.1655 0.7089; 0.6744 0.5029 0.9691; 0.8352 0.7491 0.9611; 0.8392 0.9187 0.2197; 0.6689 0.5000 0.4597; 0.8380 0.7526 0.4657; 0.6785 0.6685 0.7093; 0.8368 0.9172 0.7085", "Sc": "0.1548 0.7517 0.9719; 0.3307 0.9971 0.9677; 0.5063 0.2510 0.9756; 0.3335 0.9978 0.4656; 0.3284 0.1713 0.7164; 0.5095 0.4181 0.7201; 0.3352 0.6676 0.2176; 0.3273 0.4918 0.4682; 0.3293 0.6717 0.7155; 0.6752 0.9961 0.9686; 0.8349 0.4099 0.2240; 0.6696 0.6722 0.2200", "Mg": "0.9972 0.6662 0.2155", "Si": "0.8378 0.4184 0.7054", "N": "0.9986 0.0050 0.2331; 0.1599 0.2478 0.2283; 0.9982 0.1656 0.4851; 0.1490 0.4093 0.4861; 0.9960 0.0052 0.7289; 0.1497 0.2541 0.7344; 0.9946 0.1687 0.9772; 0.1611 0.4167 0.9757; 0.0103 0.4937 0.2300; 0.1648 0.7626 0.2323; 0.9989 0.6622 0.4886; 0.1513 0.9151 0.4802; 0.9874 0.4934 0.7312; 0.1499 0.7563 0.7270; 0.9843 0.6561 0.9695; 0.1512 0.9262 0.9829; 0.3342 0.0031 0.2279; 0.5034 0.2471 0.2324; 0.3306 0.1812 0.4736; 0.5138 0.4116 0.4786; 0.3325 0.9885 0.7260; 0.5136 0.2438 0.7296; 0.3206 0.1758 0.9857; 0.5046 0.4293 0.9808; 0.3307 0.4827 0.2255; 0.5014 0.7626 0.2400; 0.3315 0.6751 0.4785; 0.5145 0.9143 0.4837; 0.3192 0.4912 0.7329; 0.5164 0.7519 0.7236; 0.3430 0.6618 0.9760; 0.5034 0.9030 0.9804; 0.6692 0.0003 0.2348; 0.8358 0.2364 0.2400; 0.6692 0.1647 0.4793; 0.8341 0.4160 0.4869; 0.6732 0.0018 0.7243; 0.8329 0.2620 0.7227; 0.6842 0.1707 0.9851; 0.8335 0.4131 0.9746; 0.6578 0.4946 0.2314; 0.8362 0.7628 0.2387; 0.6709 0.6632 0.4851; 0.8356 0.9190 0.4808; 0.6945 0.5021 0.7316; 0.8350 0.7546 0.7232; 0.6714 0.6665 0.9725; 0.8480 0.9090 0.9816"}}, "run_times": ["one route's r²SCAN+rVV10 relaxations and elastic bands in our DFT code, with starts and steps from PET-MAD (96 atoms): 520 s on 8 vCPUs (AMD EPYC 9755).", "a search for paths with PET-MAD, and its r²SCAN+rVV10 saddles in our DFT code, 2 runs (96 atoms): 2,191 to 6,754 s each on 16 vCPUs (AMD EPYC 9755, Intel Xeon 6975P-C).", "r²SCAN+rVV10 single points in our DFT code, with a search for lower electronic states and Bader charges (96 atoms): 605 s on 8 vCPUs (AMD EPYC 9755).", "the phases, bands and saddle relaxed again in r²SCAN, in our DFT code, with steps from PET-MAD (96 atoms): 469 s on 8 vCPUs (AMD EPYC 9755).", "r²SCAN single points in our DFT code, with a search for lower electronic states (96 atoms): 381 s on 8 vCPUs (Intel Xeon 6975P-C).", "the phases, bands and saddle relaxed again in PBEsol, in our DFT code, with steps from PET-MAD (96 atoms): 310 s on 8 vCPUs (AMD EPYC 9755).", "PBEsol single points in our DFT code, with a search for lower electronic states (96 atoms): 93 s on 8 vCPUs (AMD EPYC 9755).", "the phases, bands and saddle relaxed again in LDA, in our DFT code, with steps from PET-MAD (96 atoms): 325 s on 8 vCPUs (AMD EPYC 9755).", "LDA single points in our DFT code, with a search for lower electronic states (96 atoms): 65 s on 8 vCPUs (AMD EPYC 9755).", "HSE06 single points in our DFT code, with a search for lower electronic states (96 atoms): 47 s on one H100.", "r²SCAN+rVV10 single points in our DFT code, with a search for lower electronic states and Berry phases (96 atoms): 571 s on 8 vCPUs (AMD EPYC 9755).", "r²SCAN single points in our DFT code, with a search for lower electronic states and Berry phases (96 atoms): 427 s on 8 vCPUs (AMD EPYC 9755).", "PBEsol single points in our DFT code, with a search for lower electronic states and Berry phases (96 atoms): 126 s on 8 vCPUs (AMD EPYC 9755).", "LDA single points in our DFT code, with a search for lower electronic states and Berry phases (96 atoms): 116 s on 8 vCPUs (AMD EPYC 9755)."]}